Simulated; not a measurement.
{"formula": "Ca2MnHfO6", "space_group": "P2_1/c", "property": "magnetic ordering temperature, exchange couplings and magnons", "method": {"name": "r²SCAN+U (U = 1.7 eV on Mn) fit to collinear orders' energies, with a classical Monte Carlo", "program": "The DFT code and UppASD 6.0.2", "known_error": "On oxides and fluorides with a U it was mostly too low, and came within a quarter of the measured ordering temperature for 7 of 9 in our first test but only 1 of 11 in a second, where it gave 0.1 to 2 times the measured one, and it was far too high for a ferromagnetic iodide."}, "notes": ["These values belong to the calculated collinear order, which may well not be the real one, and another order would have others.", "The couplings are from the energies of collinear orders, with the relaxed crystal held. 18 runs were made, in cells of up to 40 atoms. The k-meshes have 18 to 36 points.", "The model leaves out anisotropy, which can hold a collinear order against a small gain.", "The Curie–Weiss temperature is much rougher than an ordering temperature, and can have the wrong sign where couplings compete.", "A coupling's neighbours are the number of such pairs that an atom of its first site has, on average.", "With the same couplings, quantum spins S would have mean-field and Curie–Weiss temperatures (S + 1)/S times as large as these classical ones.", "With a U the couplings and magnons may still be too strong. Classical spins order too low, which can hide that in the temperature.", "The values leave out spin–orbit coupling.", "The remaining notes are on the crystal's structure and ground state.", "In our tests on oxides, the gap in r²SCAN with a U missed measured ones by 0.5 eV on average, and was about as often too wide as too narrow.", "r²SCAN+U can choose the wrong magnetic order, or give one to a crystal that really has none."], "caution": "Some of these results are doubtful; see the notes after them.", "structure": {"cell": {"a": 5.414, "b": 5.51, "c": 9.392, "beta": 124.86}, "sites": [["Ca", "4e", 0.2388, 0.0438, 0.7489], ["Mn", "2a", 0, 0, 0], ["Hf", "2d", 0.5, 0, 0.5], ["O", "4e", 0.1525, 0.2178, 0.4564], ["O", "4e", 0.2385, 0.6993, 0.4566], ["O", "4e", 0.3222, 0.0228, 0.2394]], "relaxed_in": "r²SCAN+U (U = 1.7 eV on Mn)", "starting_structure": "a calculated one from the Alexandria database"}, "values": {"neel_temperature_K": null, "mean_field_temperature_K": null, "curie_weiss_temperature_K": -33, "model_keeps_the_order": false, "magnon_bandwidth_meV": null, "mean_spins_with_what_they_induce_μB": {"Mn": 3.0}, "chief_couplings": [{"pair": "Mn–Mn", "distance_Å": 5.41, "neighbours": 2, "spins": "parallel", "J_meV": -0.55}, {"pair": "Mn–Mn", "distance_Å": 5.44, "neighbours": 4, "spins": "opposed", "J_meV": -0.75}, {"pair": "Mn–Mn", "distance_Å": 5.47, "neighbours": 4, "spins": "opposed", "J_meV": -0.62}, {"pair": "Mn–Mn", "distance_Å": 5.51, "neighbours": 2, "spins": "parallel", "J_meV": -0.74}, {"pair": "Mn–Mn", "distance_Å": 7.71, "neighbours": 2, "spins": "parallel", "J_meV": -0.04}, {"pair": "Mn–Mn", "distance_Å": 7.72, "neighbours": 2, "spins": "parallel", "J_meV": -0.23}]}, "ground_state": {"method": "r²SCAN+U", "program": "dft", "energy_above_hull_meV_per_atom": 5, "magnetic_order": "antiferromagnetic"}, "notes_on_the_results": {"notes": ["They are fitted to E = −Σ J e·e over pairs of unit vectors, so a positive J favours parallel spins. There are 7 couplings, out to 9.4 Å, which take in those of longer bonds. Of the couplings, 1 is too small to tell from none, and taken as none. The fit has no separate term for one bond within that reach. The fit misses the energies by 0.02 meV per spin, where those energies span 5.5 meV per spin.", "All of one atom's couplings add up to: Mn +2.37 meV. In such a sum each counts as positive where it favours this order. In the model, parallel spins lie 5.5 meV per spin above this order, with the structure held.", "Cooled in UppASD, the model ends in a spiral or canted state, 0.18 meV per spin below this order. That gain is 13.2% of the cooled state's energy. In that state the Mn–Mn pairs at 5.44 Å that are opposed in this order have a mean cosine of −0.59, and the Mn–Mn pairs at 5.51 Å that are parallel in this order have a mean cosine of 0.00.", "In a classical Monte Carlo (UppASD) the cooled state orders at 4.3 K, against 11 K in mean field. Since that state isn't the collinear order that was calculated, neither of its temperatures is given as a value.", "The remaining notes are on the crystal's structure and ground state.", "In rougher runs, whose k-points may differ, another magnetic order has nearly the lowest one's energy, and a gap in r²SCAN+U that is about 0.3 eV wider."]}, "run_times": {"this_property": ["r²SCAN+U single point, 17 runs (spin-polarised): from 12 s (20 atoms, 36 k-points) to 36 s (40 atoms, 3×3×3 k-mesh) on 16 vCPUs (AMD EPYC), summing to 6.3 min.", "r²SCAN+U single point (20 atoms, 36 k-points, spin-polarised): 22 s on 4 vCPUs (AMD EPYC).", "UppASD, classical Heisenberg Monte Carlo temperature scan with the model's ground state (2 spins and 16 couplings per cell, supercells of some thousands of spins): 21 s on 16 vCPUs (Intel Xeon).", "Together these used 1.8 vCPU-hours."]}}